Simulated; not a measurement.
{"formula": "TiMoC2", "space_group": "R3m", "property": "electric field gradients and quadrupole couplings", "method": {"name": "r²SCAN", "program": "dft", "known_error": "In our tests on 74 crystals, 83 quadrupole couplings of various elements lay typically 10% from the measured ones, and within 25% four times in five, though small ones can be far off."}, "notes": ["The gradients are for atoms at rest. Vzz is the tensor's principal value of largest size. A coupling is the size of eQVzz/h, for the isotope's tabulated quadrupole moment Q (Stone, IAEA, INDC(NDS)-0833, 2021). A site's number counts its element's sites in the structure's order."], "caution": "Some of these results are doubtful; see the notes after them.", "structure": {"cell": {"a": 3.005, "c": 15.748}, "sites": [["Ti", "3a", 0, 0, 0], ["Mo", "3a", 0, 0, 0.1758], ["C", "3a", 0, 0, 0.4226], ["C", "3a", 0, 0, 0.5902]], "relaxed_in": "r²SCAN", "starting_structure": "a calculated one from the Alexandria database"}, "values": {"sites": {"Ti": {"Vzz_1e21_V_per_m2": -1.21, "asymmetry": 0.0, "Vzz_axis": "along c", "isotope": "49Ti", "quadrupole_coupling_size_MHz": 7.24, "highest_NQR_line_MHz": 1.55}, "Mo": {"Vzz_1e21_V_per_m2": -7.32, "asymmetry": 0.0, "isotope": "95Mo", "quadrupole_coupling_size_MHz": 3.89, "highest_NQR_line_MHz": 1.17}, "C1": {"Vzz_1e21_V_per_m2": -0.24, "asymmetry": 0.0}, "C2": {"Vzz_1e21_V_per_m2": 0.44, "asymmetry": 0.0}}}, "ground_state": {"method": "r²SCAN", "program": "dft", "energy_above_hull_meV_per_atom": 53, "magnetic_order": "none"}, "notes_on_the_results": {"notes": ["At Mo, C1 and C2, a coarser mesh of k-points may change the gradient by up to a quarter, or by 0.04 × 10²¹ V/m² where it is small.", "The remaining notes are on the crystal's structure and ground state.", "The crystal lies 53 meV per atom above another structure of this formula, one from our own calculations in space group P6_3/mmc."]}, "run_times": {"this_property": ["r²SCAN single point with electric field gradients (4 atoms, 27,436 k-points): 17 s on 16 vCPUs (AMD EPYC).", "r²SCAN single point with electric field gradients (4 atoms, 10,976 k-points): 27 s on 4 vCPUs (AMD EPYC).", "Together these used 6.3 vCPU-minutes."]}}